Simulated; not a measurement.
{"formula": "Sr2HfO4", "space_group": "I4/mmm", "property": "dielectric response", "method": {"name": "r²SCAN perturbation theory, at 0 K", "program": "dft", "known_error": "In our tests against measurements, in r²SCAN, electronic permittivities under 5, in transition metals' compounds, were typically 10% off (4 crystals), and static ones over 40 were from 6 to 130% too high, the largest worst (8, mostly measured at room temperature)."}, "notes": ["The indices and the reflectance, at normal incidence, hold well below the gap and above the vibrations, and the polarisability is by Clausius and Mossotti's relation. A single permittivity is a mean over directions, and the single index and the reflectance follow from the mean electronic permittivity. The principal indices are listed lowest first, and the birefringence is their spread.", "Tensors have x along a and y in the plane of a and b, and a Born tensor is that of the atom at its site's listed position, with a row for each direction of the field. An element's sites are numbered in the structure's order.", "The listed frequencies are harmonic, at Γ and transverse, with each degenerate set given once. Stability away from Γ wasn't calculated.", "The values leave out spin–orbit coupling.", "The remaining notes are on the crystal's structure and ground state.", "The gap in r²SCAN is typically 20 to 30% too narrow, by our tests."], "caution": "The crystal's structure or ground state is in some doubt; see the notes after the results.", "values": {"static_permittivity": 66.3, "electronic_permittivity": 3.8, "ionic_permittivity": 62.5, "refractive_index": 1.95, "principal_refractive_indices": [1.941, 1.941, 1.963], "birefringence": 0.022, "reflectance_below_the_gap": 0.103, "electronic_polarisability_Å3_per_formula_unit": 12.3, "static_permittivity_tensor": [[91.6, 0, 0], [0, 91.6, 0], [0, 0, 15.6]], "electronic_permittivity_tensor": [[3.77, 0, 0], [0, 3.77, 0], [0, 0, 3.85]], "born_charges_e": [{"site": "Sr", "mean": 2.45, "tensor": [[2.31, 0, 0], [0, 2.31, 0], [0, 0, 2.73]]}, {"site": "Hf", "mean": 5.4, "tensor": [[5.59, 0, 0], [0, 5.59, 0], [0, 0, 5.02]]}, {"site": "O1", "mean": -2.68, "tensor": [[-1.87, 0, 0], [0, -4.49, 0], [0, 0, -1.68]]}, {"site": "O2", "mean": -2.47, "tensor": [[-1.93, 0, 0], [0, -1.93, 0], [0, 0, -3.55]]}], "infrared_active_frequencies_cm-1": [60, 154, 163, 205, 284, 489, 615], "permittivity_that_each_adds": [52.3, 0.27, 0.96, 5.21, 2.43, 0.52, 0.74], "other_optical_frequencies_cm-1": [77, 205, 230, 233, 602], "highest_polar_longitudinal_frequency_cm-1": 735}, "structure": {"cell": {"a": 4.09, "c": 12.745}, "sites": [["Sr", "4e", 0, 0, 0.3526], ["Hf", "2a", 0, 0, 0], ["O", "4c", 0, 0.5, 0], ["O", "4e", 0, 0, 0.1643]], "relaxed_in": "r²SCAN", "starting_structure": "a calculated one from the Materials Project"}, "ground_state": {"method": "r²SCAN", "program": "dft", "energy_above_hull_meV_per_atom": 25, "magnetic_order": "none"}, "notes_on_the_results": {"notes": ["Of the 62.5 that the ions add to the mean permittivity, 52.3 comes from the vibration at 60 cm⁻¹ (kinetic energy 53% O and 40% Sr) and 5.21 from that at 205 cm⁻¹ (75% O and 24% Hf). The polar vibrations' mean frequency, weighted by what each adds and taken over inverse squares, is 65 cm⁻¹.", "The lowest optical vibration's kinetic energy is 53% O and 40% Sr, and the highest one's 98% O.", "The structure's symmetry forbids piezoelectricity.", "The remaining notes are on the crystal's structure and ground state.", "Another structure of this formula, one from the Materials Project in space group P4_2/ncm, lies 13 meV per atom below the crystal."]}, "run_times": {"this_property": ["r²SCAN DFPT Γ-point phonons, permittivity and Born charges with their ground state (7 atoms, 100 k-points, further k-points of its own for the field's response): 38 s on 4 vCPUs (AMD EPYC)."]}}